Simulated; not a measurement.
{"step": "CH3C(O)CHCHCHCH* + O* → CH3C(O)CHCHCHC* + OH*", "face": "Ru(0001)", "about": "Part of a network of reactions for the thermal atomic layer deposition of Ru on itself. The slab was cut from the crystal at rev-vdW-DF2's lattice (a = 2.711, c = 4.276 Å), and is 6.4 Å thick, with its lowest 50% of atoms held. In rev-vdW-DF2's tests of this slab with Cl, CO and an adatom, a finer k-mesh than the energies' moved an energy of adsorption by up to 0.01 eV (0.5%), a wider cell (where the site was the same) by 0.01 eV (0.6%), and more held layers by 0.07 eV (3.3%), where the percentages are of those energies' mean size.", "method": "Plane-wave PAW DFT in our DFT code. rev-vdW-DF2 made the structures and vibrations, from starts that learned potentials proposed, and r²SCAN+rVV10, optB88-vdW and RPBE are single points on those structures. optB88-vdW is close kin to rev-vdW-DF2, so their agreement shows little, and RPBE has no dispersion, so it binds large fragments too weakly. A star marks what is adsorbed. Each fragment is alone in its cell on a clean face, where a film that grows is crowded and rough. Energies are electronic, with no zero-point energy unless they say so. The slab is Ru64, with its lowest 32 atoms held, in a cell of 1.02 nm² by 25 Å, with a dipole correction. Its k-mesh is 2×2 shifted for structures and 3×3 shifted for energies, which are extrapolated from a Gaussian smearing of 0.2 eV. Each energy had a search for lower electronic states. rev-vdW-DF2's also tested for a magnet, and the other methods have spin only where it found one. Wavenumbers are with the slab held still, so by the reduced mass the stretch of a bond to one of its atoms is too low, by up to about half where that atom is much the lighter. Reactants and products are each at their lowest found, and apart, from runs that aren't among those timed here. Atoms count as bonded within 1.22 times the sum of their covalent radii plus 0.1 Å, and hollows of different stacking aren't told apart.", "search": "The learned potential PET-MAD began 18 scans and 40 guesses with the bonds half made, and refined the lowest, which it also tried at 24 other places. Another learned potential climbed from 32 copies of the lowest tops. DFT tried 2 of the lowest paths, and a lower one may exist. Moves between sites and conformers are taken to be faster than the step. One calculator jumped between all these structures, which is the likely cause of any warning on its trajectory's energy.", "known_errors": ["Against 15 barriers of small molecules on Ru, Rh, Ir and NiAl, derived from measurements (three are those of functionals that match molecular beams, one of them RPBE), the mean absolute error was 0.41 eV (46% of the mean size) in rev-vdW-DF2, 0.50 (55%) in r²SCAN+rVV10, 0.35 (39%) in optB88-vdW and 0.16 (18%) in RPBE. On average rev-vdW-DF2 put the 7 from the gas 0.56 eV (77%) too low, the 5 splittings on the surface 0.29 eV (31%) too low and the 3 recombinations 0.28 eV (22%) too high. In rev-vdW-DF2, 29 differences between them of over 0.2 eV (0.87 on average) were 58% off, and 86% had the right sign. So rev-vdW-DF2 missed our pass mark (0.2 eV and 25%, with differences under 50% off and 85% right in sign). RPBE met it. Trends between faces are barely tested. No measured case had a halogen, a precursor or a large ligand, or was on Mo or a silicide.", "A random 162 steps were searched again on PET-MAD alone, about three times as hard and from another seed. In rev-vdW-DF2 its top was over 0.1 eV lower (about 14% of a typical barrier) in 24, and that much higher in 11. Only 10 of the lower ones were converged saddles that lead to the products, and those were at most 0.5 eV lower.", "As a test of the program alone, VASP made r²SCAN+rVV10 single points on the same structures for 1099 steps of smaller fragments without spin. Its barriers differed from our DFT code's by a mean 0.004 eV (0.6% of their mean size), and by at most 0.03."], "outcome": "The top is a saddle that was converged on DFT's forces, with a negative curvature along its mode. DFT relaxations from its two sides gave the structures before and after it. Those could stop at 0.05 eV/Å, so either may be a shelf and no true minimum.", "top_above_the_reactants_eV": {"rev-vdW-DF2": 1.42, "r²SCAN+rVV10": 1.55, "optB88-vdW": 1.46, "RPBE": 1.38, "range": "0.17 eV, 12% of their mean size (0.13 eV without RPBE)"}, "reaction_energy_eV": {"rev-vdW-DF2": 0.38, "r²SCAN+rVV10": 0.43, "optB88-vdW": 0.36, "RPBE": 0.36, "range": "0.07 eV, 18% of their mean size (0.07 eV without RPBE)", "signs": "agree"}, "rates": {"about": "By transition-state theory, at kT/h over the highest in free energy of the top and the two sides, with no tunnelling, diffusion or count of equivalent paths. Where two fragments meet, a constant is per site, and is to be multiplied by both coverages. The adsorbate's atoms vibrate harmonically on a rigid slab, with imaginary modes and those under 50 cm⁻¹ raised to that, which understates the entropy of what is loosely bound.", "°C": [200, 300, 400], "forward": {"rev-vdW-DF2_zero_point_change_to_the_top_eV": -0.12, "rev-vdW-DF2_prefactor_over_the_top_at_300_°C_per_s": "9.8e+12", "log10_rate_constant_per_s": {"rev-vdW-DF2": [-0.9, 1.6, 3.4], "r²SCAN+rVV10": [-2.2, 0.5, 2.4], "optB88-vdW": [-1.3, 1.2, 3.0], "RPBE": [-0.4, 2.0, 3.7], "range": [1.8, 1.5, 1.3], "range_without_RPBE": [1.3, 1.1, 1.0]}}, "backward": {"rev-vdW-DF2_zero_point_change_to_the_top_eV": -0.17, "rev-vdW-DF2_prefactor_over_the_top_at_300_°C_per_s": "5.6e+12", "log10_rate_constant_per_s": {"rev-vdW-DF2": [3.5, 5.2, 6.3], "r²SCAN+rVV10": [2.7, 4.4, 5.7], "optB88-vdW": [2.9, 4.6, 5.8], "RPBE": [3.8, 5.3, 6.5], "range": [1.1, 0.9, 0.8], "range_without_RPBE": [0.8, 0.8, 0.6]}}}, "in_rev-vdW-DF2": {"apart": {"CH3C(O)CHCHCHCH*": "C to 3 Ru; C to 1 Ru (×2); C to 2 Ru; H to 1 Ru; O to 1 Ru", "O*": "O to 3 Ru", "CH3C(O)CHCHCHC*": "C to 3 Ru; C to 1 Ru (×4); O to 2 Ru", "OH*": "O to 3 Ru"}, "along_the_path": {"before": {"eV_against_the_top_on_the_structures_mesh": -1.26, "parting_C1–H2_Å": 1.1, "forming_H2–O15_Å": 2.37, "bonded": "C to 2 Ru; C to 1 Ru (×2); C to 3 Ru; H to 1 Ru; O to 1 Ru; O to 3 Ru"}, "top": {"eV_against_the_top_on_the_structures_mesh": 0.0, "parting_C1–H2_Å": 1.48, "forming_H2–O15_Å": 1.26, "bonded": "C to 3 Ru; H to 1 Ru (×2); C to 1 Ru (×2); C to 2 Ru; O to 1 Ru; O to 3 Ru"}, "after": {"eV_against_the_top_on_the_structures_mesh": -0.67, "parting_C1–H2_Å": 3.05, "forming_H2–O15_Å": 0.97, "bonded": "C to 3 Ru; C to 1 Ru (×2); C to 2 Ru; H to 1 Ru; O to 1 Ru; O to 3 Ru"}}, "at_the_top": {"bonds_to_the_slab_Å": {"C1–Ru(s)": [2.02, 2.16, 2.16], "H2–Ru(s)": [1.99], "C3–Ru(s)": [2.15], "C5–Ru(s)": [2.32, 2.38], "H6–Ru(s)": [1.96], "C7–Ru(s)": [2.25], "O14–Ru(s)": [2.1], "O15–Ru(s)": [2.05, 2.15, 2.22]}, "own_bonds_Å": {"C1–C3": 1.44, "C3–C5": 1.46, "C5–H6": 1.15, "C5–C7": 1.46, "C7–C9": 1.43, "C9–C10": 1.5, "C9–O14": 1.29, "H2–O15": 1.26}, "bader_charge_e": -1.59, "bader_charges_e": {"C1": -0.57, "C3": -0.09, "C5": -0.17, "C7": -0.13, "C9": 0.74, "C10": 0.0, "O14": -1.1, "O15": -0.95}, "work_function_eV": {"clean": 5.3, "with_it": 4.44}, "d_band_centre_of_the_bonded_atoms_when_clean_eV": -1.46, "largest_move_of_a_slab_atom_Å": 0.13, "wavenumbers_cm-1": "1594i 79 113 141 152 174 257 269 286 298 323 380 389 439 449 470 490 545 570 621 790 830 850 885 961 985 995 1041 1127 1150 1180 1214 1283 1337 1348 1362 1410 1419 1433 2417 2930 3007 3037 3041 3065", "structure_Å": "C1 0.00 0.00 1.41; H2 -0.67 1.26 1.81; C3 1.04 -0.68 2.13; H4 1.70 -0.17 2.84; C5 1.22 -2.10 1.85; H6 0.25 -2.70 1.92; C7 2.43 -2.82 2.24; H8 3.20 -2.24 2.76; C9 2.45 -4.23 2.51; C10 3.49 -4.75 3.46; H11 3.72 -5.80 3.26; H12 4.40 -4.15 3.43; H13 3.06 -4.68 4.48; O14 1.53 -5.05 2.12; O15 -1.31 2.29 1.47; Ru(s) 0.19 1.68 0.06; Ru(s) 1.52 -0.69 0.04; Ru(s) -1.30 -0.75 0.06; Ru(s) 0.10 -3.07 0.00; Ru(s) 2.91 -3.05 0.06; Ru(s) 1.48 -5.36 0.04; Ru(s) -1.17 3.96 0.02; Ru(s) -2.62 1.63 0.04"}}, "run_times": ["a search for a fragment's poses with the learned potential PET-MAD (78 atoms): 648 s on 16 vCPUs (Intel Xeon).", "a search for a step's saddles with the learned potential PET-MAD (79 atoms): 1,123 s on 16 vCPUs (AMD EPYC).", "rev-vdW-DF2 search for a saddle and its ends in our DFT code, with the learned potential PET-MAD choosing the steps (79 atoms): 1,788 s on 16 vCPUs (Intel Xeon).", "rev-vdW-DF2 relaxation of a slab in our DFT code (64 atoms): 29 s on 16 vCPUs (AMD EPYC).", "rev-vdW-DF2 single point on a slab in our DFT code, with a search for lower electronic states, 3 runs (64 to 79 atoms): 18 to 319 s each on 16 vCPUs (AMD EPYC).", "r²SCAN+rVV10 single point on a slab in our DFT code, with a search for lower electronic states, 2 runs (64 to 79 atoms): 115 to 189 s each on 16 vCPUs (AMD EPYC).", "optB88-vdW single point on a slab in our DFT code, with a search for lower electronic states, 2 runs (64 to 79 atoms): 35 to 196 s each on 16 vCPUs (AMD EPYC, Intel Xeon).", "RPBE single point on a slab in our DFT code, with a search for lower electronic states, 2 runs (64 to 79 atoms): 31 to 58 s each on 16 vCPUs (AMD EPYC).", "searches for saddles and their ends with a learned potential, and not DFT (79 atoms): 21 s on one shared H100.", "rev-vdW-DF2 force constants of an adsorbate by finite differences in our DFT code, 3 runs (79 atoms): 514 to 1,274 s each on 16 vCPUs (AMD EPYC, Intel Xeon)."]}